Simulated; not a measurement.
{"material": "AlN with Y on 25% of the cation sites, stress-free", "series": ["AlN with 12 X on cation sites, in a cell of 48 formula units, stress-free: the element X changes", "AlN with n Y on cation sites, in a cell of 48 formula units, stress-free: the number n changes", "AlN with 12 Y on cation sites, in a cell of 48 formula units, stress-free: the dopants' arrangement changes"], "method": "Plane-wave PAW DFT in our DFT code, with static nuclei, in a neutral periodic cell of 48 formula units, Al36Y12N48. Structures were searched with the learned potential PET-MAD, which also proposed the steps, and relaxed on r²SCAN+rVV10's forces at the k-point (¼, ¼, ¼). Values in r²SCAN, PBEsol and LDA are each relaxed again in that functional, on its own lattice, and HSE06's are single points on the r²SCAN+rVV10 structures. Energies, gaps and charges are taken on four k-points that include Γ, after a search for lower electronic states, which also tries spin in the main method, and in the others if the gap is narrow. A gap is between the last filled and the first empty level there, a defect's included. The smooth cutoff is centred at 570 eV, or 510 eV in HSE06. The cell's size and c/a are free, and it keeps its hexagonal or cubic shape. The cations are in one fixed quasi-random arrangement. Coordinations are Hoppe's effective ones, with their weighted bond lengths. The layered structure is the wurtzite's own cell, relaxed with each column's mean buckling held at zero, so it needn't be a minimum. Rock salt and zinc blende have a quasi-random arrangement of their own. Two cells' levels are lined up by the mean electrostatic potential at their N atoms. There is no vibrational, surface or interface energy.", "known_errors": ["The checks against measurements give mean differences, for r²SCAN+rVV10 unless another method is named. Our marks were set beforehand. A value's is in brackets, and changes between compositions or stresses have to be within 50% of their size, with 80% going the right way.", "The lattice constant a, against AlScN and GaScN films: 0.8% off on 13 values (mark 1%); the changes are 31% off; 9 of 9 go the right way. This met our marks.", "The ratio c/a, against AlScN, AlBN, GaScN and ZnMgO films: 0.9% off on 20 values (mark 1.5%); the changes are 33% off; 12 of 12 go the right way. This met our marks.", "The HSE06 gap, against AlScN, AlBN, AlYN and ZnMgO films: 12% off on 13 values (mark 10%); the changes are 39% off; 7 of 8 go the right way. This missed our marks.", "The dopant's share past which rock salt is lower than wurtzite, against where it first appears in films: 33% off on 4 values (mark 25%). This missed our marks. It's 49% against 35 to 40% in AlScN, 37% against 58% in ZnMgO, and 19% against 30% in AlCrN.", "Other dopants weren't checked, nor the effects of vacancies or strain.", "VASP's r²SCAN+rVV10 differs by 1% on 7 energies (of 339 meV per formula unit on average).", "In undoped crystals, on 33 energies (of 350 meV per formula unit on average), the differences from the RPA are 3% for r²SCAN+rVV10, 5% for r²SCAN, 9% for PBEsol, 6% for LDA and 4% for HSE06.", "A doped cell's stress-free phases are searched twice, the second time harder. So a lower form may remain.", "Another quasi-random arrangement of the dopants changed 36 energies between phases by 5% on average, and 27 meV per formula unit at most."], "energy_over_the_wurtzite_phase_meV_per_formula_unit": {"layered hexagonal (held flat)": {"r²SCAN+rVV10": 234.2, "r²SCAN": 241.9, "PBEsol": 188.7, "LDA": 190.7, "HSE06": 226.5, "methods_agree_on_the_sign": "yes"}, "rock salt": {"r²SCAN+rVV10": 345.0, "r²SCAN": 381.5, "PBEsol": 255.5, "LDA": 249.3, "HSE06": 346.9, "methods_agree_on_the_sign": "yes"}, "zinc blende": {"r²SCAN+rVV10": 117.6, "r²SCAN": 117.0, "PBEsol": 110.2, "LDA": 112.8, "HSE06": 122.4, "methods_agree_on_the_sign": "yes"}}, "lowest_of_these": {"r²SCAN+rVV10": "wurtzite", "r²SCAN": "wurtzite", "PBEsol": "wurtzite", "LDA": "wurtzite", "HSE06": "wurtzite"}, "changes": {"from": "AlN, stress-free", "the layered hexagonal (held flat) phase's energy over the wurtzite phase's, in meV per formula unit": {"r²SCAN+rVV10": 16.8, "r²SCAN": 14.5, "PBEsol": 4.0, "LDA": 9.5, "HSE06": 10.6, "methods_agree_on_the_sign": "yes"}, "the rock salt phase's energy over the wurtzite phase's, in meV per formula unit": {"r²SCAN+rVV10": 44.1, "r²SCAN": 39.3, "PBEsol": 46.8, "LDA": 55.3, "HSE06": 56.5, "methods_agree_on_the_sign": "yes"}, "the zinc blende phase's energy over the wurtzite phase's, in meV per formula unit": {"r²SCAN+rVV10": 69.7, "r²SCAN": 68.7, "PBEsol": 65.7, "LDA": 67.7, "HSE06": 70.1, "methods_agree_on_the_sign": "yes"}, "the wurtzite phase's gap, in eV": {"r²SCAN+rVV10": -1.53, "r²SCAN": -1.5, "PBEsol": -1.22, "LDA": -1.55, "HSE06": -1.49, "methods_agree_on_the_sign": "yes"}, "the wurtzite phase's last filled and first empty levels, in eV": {"HSE06": [0.3, -1.19]}}, "phases": {"wurtzite": {"search": "PET-MAD relaxed 51 starts, of which 51 kept this phase, and r²SCAN+rVV10 refined 2.", "r²SCAN+rVV10": {"a_A": 3.283, "c_A": 5.119, "c_over_a": 1.559, "mean_u": 0.3901, "least_and_most_buckling_of_a_column_A": [0.17, 0.71], "volume_per_cation_site_A3": 23.9, "by_element": {"Al": {"coordination": 3.9, "bond_A": 1.914, "bader_charge_e": 2.49}, "Y": {"coordination": 4.1, "bond_A": 2.224, "bader_charge_e": 1.97}, "N": {"coordination": 3.5, "bond_A": 1.944, "bader_charge_e": -2.36}}}, "r²SCAN": {"a_A": 3.288, "c_A": 5.13}, "PBEsol": {"a_A": 3.289, "c_A": 5.11}, "LDA": {"a_A": 3.263, "c_A": 5.068}, "gap_eV": {"r²SCAN+rVV10": 3.36, "r²SCAN": 3.4, "PBEsol": 2.89, "LDA": 2.87, "HSE06": 4.14}}, "layered hexagonal (held flat)": {"r²SCAN+rVV10": {"a_A": 3.455, "c_A": 4.466, "c_over_a": 1.293, "mean_u": 0.5, "least_and_most_buckling_of_a_column_A": [0.0, 0.0], "volume_per_cation_site_A3": 23.08, "by_element": {"Al": {"coordination": 4.1, "bond_A": 1.962, "bader_charge_e": 2.5}, "Y": {"coordination": 4.7, "bond_A": 2.235, "bader_charge_e": 1.96}, "N": {"coordination": 3.9, "bond_A": 2.0, "bader_charge_e": -2.36}}}, "r²SCAN": {"a_A": 3.459, "c_A": 4.477}, "PBEsol": {"a_A": 3.464, "c_A": 4.443}, "LDA": {"a_A": 3.438, "c_A": 4.403}, "gap_eV": {"r²SCAN+rVV10": 2.05, "r²SCAN": 2.09, "PBEsol": 1.66, "LDA": 1.59, "HSE06": 2.76}, "last_filled_and_first_empty_levels'_shifts_from_the_wurtzite_phase_eV": {"HSE06": [1.05, -0.33]}}, "rock salt": {"search": "PET-MAD relaxed 67 starts, of which 67 kept this phase, and r²SCAN+rVV10 refined 8.", "r²SCAN+rVV10": {"a_A": 4.334, "volume_per_cation_site_A3": 20.35, "by_element": {"Al": {"coordination": 5.1, "bond_A": 2.034, "bader_charge_e": 2.5}, "Y": {"coordination": 5.7, "bond_A": 2.303, "bader_charge_e": 1.98}, "N": {"coordination": 4.8, "bond_A": 2.072, "bader_charge_e": -2.37}}}, "r²SCAN": {"a_A": 4.348}, "PBEsol": {"a_A": 4.321}, "LDA": {"a_A": 4.287}, "gap_eV": {"r²SCAN+rVV10": 2.48, "r²SCAN": 2.55, "PBEsol": 1.94, "LDA": 1.9, "HSE06": 3.19}, "last_filled_and_first_empty_levels'_shifts_from_the_wurtzite_phase_eV": {"HSE06": [0.6, -0.36]}}, "zinc blende": {"search": "PET-MAD relaxed 51 starts, of which 51 kept this phase, and r²SCAN+rVV10 refined 2.", "r²SCAN+rVV10": {"a_A": 4.58, "volume_per_cation_site_A3": 24.02, "by_element": {"Al": {"coordination": 4.0, "bond_A": 1.917, "bader_charge_e": 2.48}, "Y": {"coordination": 4.0, "bond_A": 2.212, "bader_charge_e": 1.94}, "N": {"coordination": 3.5, "bond_A": 1.945, "bader_charge_e": -2.34}}}, "r²SCAN": {"a_A": 4.588}, "PBEsol": {"a_A": 4.584}, "LDA": {"a_A": 4.547}, "gap_eV": {"r²SCAN+rVV10": 3.14, "r²SCAN": 3.18, "PBEsol": 2.68, "LDA": 2.68, "HSE06": 3.88}, "last_filled_and_first_empty_levels'_shifts_from_the_wurtzite_phase_eV": {"HSE06": [-0.1, -0.36]}}}, "r²SCAN+rVV10_structure_of_the_wurtzite_phase": {"cell_A": [[9.85, 0.0, 0.0], [0.0, 11.374, 0.0], [0.0, 0.0, 10.239]], "fractional_positions": {"Al": "0.0003 0.0069 0.9970; 0.1579 0.2532 0.0035; 0.9958 0.1612 0.2495; 0.1599 0.4115 0.2434; 0.9893 0.0030 0.5029; 0.1420 0.2563 0.4985; 0.9899 0.1709 0.7504; 0.1508 0.4158 0.7534; 0.9986 0.4990 0.9943; 0.0045 0.6748 0.2563; 0.1512 0.9237 0.2642; 0.9894 0.4974 0.5057; 0.1487 0.7561 0.5072; 0.9839 0.6625 0.7430; 0.1529 0.9201 0.7457; 0.3251 0.1775 0.2704; 0.5074 0.4060 0.2661; 0.5133 0.2463 0.4919; 0.3320 0.4943 0.0086; 0.5037 0.7479 0.9957; 0.5133 0.9247 0.2644; 0.5171 0.7510 0.5097; 0.5109 0.9091 0.7429; 0.8373 0.2462 0.9948; 0.6747 0.1568 0.2661; 0.6806 0.9951 0.5051; 0.8333 0.2496 0.5079; 0.6782 0.1618 0.7415; 0.8404 0.4171 0.7530; 0.6653 0.5030 0.9962; 0.8375 0.7460 0.9937; 0.8432 0.9198 0.2551; 0.6823 0.5033 0.5102; 0.8341 0.7507 0.5046; 0.6825 0.6719 0.7534; 0.8451 0.9136 0.7455", "Y": "0.1393 0.7523 0.9932; 0.3337 0.9964 0.0118; 0.5097 0.2593 0.0163; 0.3337 0.9923 0.4835; 0.3216 0.1647 0.7342; 0.5092 0.4146 0.7338; 0.3338 0.6740 0.2396; 0.3200 0.4925 0.4808; 0.3309 0.6746 0.7419; 0.6798 0.9913 0.9920; 0.8437 0.4108 0.2423; 0.6722 0.6733 0.2389", "N": "0.0004 0.0042 0.1887; 0.1563 0.2477 0.1934; 0.9906 0.1633 0.4384; 0.1256 0.4080 0.4249; 0.9962 0.0096 0.6885; 0.1315 0.2626 0.6834; 0.9986 0.1694 0.9398; 0.1618 0.4165 0.9449; 0.0258 0.5212 0.1776; 0.1508 0.7700 0.2084; 0.9942 0.6620 0.4449; 0.1337 0.9115 0.4457; 0.9972 0.5009 0.6923; 0.1324 0.7598 0.6965; 0.9689 0.6467 0.9238; 0.1502 0.9342 0.9276; 0.3308 0.0068 0.2423; 0.5043 0.2398 0.2360; 0.3223 0.1962 0.4579; 0.5283 0.4125 0.4548; 0.3329 0.9696 0.7018; 0.5215 0.2294 0.6760; 0.3193 0.1816 0.9516; 0.4984 0.4388 0.9456; 0.3366 0.4704 0.2075; 0.5025 0.7838 0.1755; 0.3320 0.6943 0.4724; 0.5327 0.9054 0.4454; 0.3071 0.4875 0.6922; 0.5308 0.7514 0.6908; 0.3403 0.6583 0.9761; 0.5021 0.8959 0.9224; 0.6742 0.9996 0.2121; 0.8303 0.2250 0.1825; 0.6780 0.1591 0.4506; 0.8316 0.4132 0.4597; 0.6787 0.9955 0.6966; 0.8328 0.2532 0.6935; 0.6849 0.1738 0.9239; 0.8337 0.4127 0.9505; 0.6481 0.4863 0.1805; 0.8595 0.7638 0.1805; 0.6738 0.6632 0.4551; 0.8372 0.9129 0.4438; 0.6968 0.5147 0.6963; 0.8351 0.7545 0.6890; 0.6707 0.6684 0.9506; 0.8645 0.9012 0.9304"}}, "run_times": ["one phase's search with PET-MAD, and its r²SCAN+rVV10 relaxations in our DFT code, 5 runs (96 atoms): 175 to 508 s each on 4 vCPUs (AMD EPYC).", "one phase's search with PET-MAD, and its r²SCAN+rVV10 relaxations in our DFT code (96 atoms): 133 s on 8 vCPUs (AMD EPYC).", "one route's r²SCAN+rVV10 relaxations and elastic bands in our DFT code, with starts and steps from PET-MAD (96 atoms): 765 s on 4 vCPUs (AMD EPYC).", "r²SCAN+rVV10 single points in our DFT code, with a search for lower electronic states and Bader charges (96 atoms): 378 s on 16 vCPUs (AMD EPYC).", "the phases, bands and saddle relaxed again in r²SCAN, in our DFT code, with steps from PET-MAD (96 atoms): 601 s on 8 vCPUs (AMD EPYC).", "r²SCAN single points in our DFT code, with a search for lower electronic states (96 atoms): 204 s on 16 vCPUs (AMD EPYC).", "the phases, bands and saddle relaxed again in PBEsol, in our DFT code, with steps from PET-MAD (96 atoms): 490 s on 8 vCPUs (AMD EPYC).", "PBEsol single points in our DFT code, with a search for lower electronic states (96 atoms): 53 s on 16 vCPUs (Intel Xeon).", "the phases, bands and saddle relaxed again in LDA, in our DFT code, with steps from PET-MAD (96 atoms): 447 s on 8 vCPUs (AMD EPYC).", "LDA single points in our DFT code, with a search for lower electronic states (96 atoms): 49 s on 16 vCPUs (AMD EPYC).", "HSE06 single points in our DFT code, with a search for lower electronic states (96 atoms): 39 s on one H200."]}